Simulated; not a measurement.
{"formula": "BaSc2Si3O10", "space_group": "P2_1/m", "property": "point defect", "of": {"defect": "Zr on Sc's site"}, "method": {"name": "DD-RSH-CAM supercell at one k-point, with the atoms held where r²SCAN left them after a search in PBEsol, and corrected for its size", "program": "VASP 6.6.1, with our DFT code for the band gap and the permittivities, and pydefect 0.10.1 for the correction", "known_error": "Seventeen donors' levels were 0.19 eV from measured ones on average, but the six deeper than 0.1 eV were 0.4 off and the worst 1.7."}, "notes": ["Charges from +1 to −1 were calculated, in a supercell of 96 atoms whose images lie 9.6 Å apart. There, at one mean-value k-point, away from Γ, VASP relaxed eleven defect structures with PBEsol, and then, with r²SCAN, the best at each charge that the defect held. A relaxation stops, often at its first step in the second functional, once it is predicted to gain under 4 meV more in the first or 8 meV in the second, and that gain is counted. One that runs out of steps may have up to 50 meV left. The size correction (after Kumagai and Oba) uses a static permittivity of 9.6 to 10.5 by axis.", "VASP then ran DD-RSH-CAM on three of the defect's structures and on the perfect cell, with the atoms held. Those are the states that were stable in r²SCAN or might become so, with any other spin that lay lowest in PBEsol but that neither of the two could hold, and the hybrid hasn't tested any other charge. The valence-band top is the perfect cell's highest level, moved by r²SCAN's step from its k-point to the true top, and the gap of 8.8 eV is DD-RSH-CAM's by our DFT code. DD-RSH-CAM's share of exact exchange falls from 100% at short range to 31% at long range, which is the inverse of the crystal's electronic permittivity, and is half way between at 0.3 Å.", "Where Zr has a partly filled d or f shell, its levels are less sure, since its structures and spins come from semilocal functionals, and a hybrid too can misplace such a shell.", "Only the nearest neighbours are listed, so longer bonds may be left out.", "The remaining notes are on the crystal's structure and ground state.", "The gap in r²SCAN is typically 20 to 30% too narrow, by our tests."], "caution": "Some of these results are doubtful; see the notes after them.", "structure": {"cell": {"a": 5.281, "b": 11.948, "c": 6.602, "beta": 107.19}, "sites": [["Ba", "2e", 0.2396, 0.25, 0.4758], ["Sc", "4f", 0.1518, 0.6018, 0.1777], ["Si", "2e", 0.427, 0.25, 0.0121], ["Si", "4f", 0.3028, 0.5537, 0.7104], ["O", "2e", 0.1238, 0.25, 0.8614], ["O", "2e", 0.6539, 0.25, 0.8928], ["O", "4f", 0.102, 0.5424, 0.8577], ["O", "4f", 0.1482, 0.6116, 0.4865], ["O", "4f", 0.4566, 0.0608, 0.6989], ["O", "4f", 0.4587, 0.1424, 0.1686]], "relaxed_in": "r²SCAN", "starting_structure": "a measured one from the Crystallography Open Database"}, "values": {"host_band_gap_eV": 8.78, "stable_charges": [1, 0, -1], "transition_levels": [{"charges": "+1/0", "above_valence_band_eV": 6.86, "below_conduction_band_eV": 1.91}, {"charges": "0/-1", "above_valence_band_eV": 7.76, "below_conduction_band_eV": 1.01}]}, "ground_state": {"method": "r²SCAN", "program": "our DFT code", "energy_above_hull_meV_per_atom": 0, "magnetic_order": "none"}, "notes_on_the_results": {"notes": ["As the Fermi level rises through the gap, the defect's charge goes from +1 to 0, then −1. (+1/0) lies 6.86 eV above the valence-band top and 1.91 eV below the conduction-band bottom. (0/−1) lies 7.76 eV above the valence-band top and 1.01 eV below the conduction-band bottom.", "Counting from the valence-band top, the study from r²SCAN's energies, in HSE06's gap of 6.8 eV, has (+1/0) at 5.43 eV; (0/−1) at 6.18 eV. That puts (+1/0) 1.40 eV and (0/−1) 0.65 eV below HSE06's conduction-band bottom.", "At a charge of +1, it has 6 O at 2.04 to 2.19 Å, where Sc had 6 O at 2.05 to 2.26 Å. At a charge of 0, with one unpaired electron and 74% of the atoms' spin on one Zr, it has 6 O at 2.06 to 2.23 Å, where Sc had 6 O at 2.05 to 2.26 Å. At a charge of −1, it has 6 O at 2.06 to 2.34 Å, where Sc had 6 O at 2.05 to 2.26 Å.", "In the study in r²SCAN, the last electron at a charge of −1 is bound hardly more deeply, if at all, than one that traps itself in the perfect crystal, which gains 0.98 eV with its self-interaction avoided. So it may belong or pass to the host, and that charge may not be stable. In our tests on nine oxides of Zn, Cd or main-group metals, DD-RSH-CAM's gap was always wider than the measured one, by 0.7 eV on average. So this gap may be too wide, and levels may lie nearer one edge or both than is given."]}, "run_times": {"this_property": ["Our DFT code, r²SCAN DFPT permittivity and Born charges with their ground state (32 atoms, 24 k-points, further k-points of its own for the field's response): 26 s on 16 vCPUs (AMD EPYC).", "Our DFT code, RPA@r²SCAN dielectric matrix at one q-point with its ground state (32 atoms, 3 k-points, 1,660 empty bands, 150 eV screening cutoff): 60 s on 16 vCPUs (AMD EPYC).", "Our DFT code, DD-RSH-CAM single point (32 atoms, 12 k-points): 87 s on 16 vCPUs (AMD EPYC).", "Our DFT code, DD-RSH-CAM's screened stand-in single point with band energies (32 atoms, 12 k-points, bands at 3 k-points): 2.0 min on 16 vCPUs (AMD EPYC).", "Our DFT code, r²SCAN single point (32 atoms, 24 k-points): 22 s on 4 vCPUs (AMD EPYC).", "Our DFT code, HSE06 single point with band energies (32 atoms, 12 k-points, bands at 3 k-points): 1.8 min on 16 vCPUs (AMD EPYC).", "Our DFT code, r²SCAN single point with band energies (32 atoms, 48 k-points, bands at 4 k-points): 25 s on 16 vCPUs (AMD EPYC).", "Our DFT code, r²SCAN DFPT Γ-point phonons, permittivity and Born charges with their ground state (32 atoms, 24 k-points, further k-points of its own for the field's response): 81 s on 16 vCPUs (AMD EPYC).", "pydefect, finite-size charge corrections, 12 runs: 2 to 3 s each on 4 vCPUs, summing to 26 s.", "Its runs, timed or not, include those on the perfect crystal, and the semilocal search for the defect's structures."]}}